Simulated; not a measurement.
{"material": "amorphous SiO₂/largely crystalline HfO₂ with an oxide layer of 75% Sr and 25% In", "family": "dipole layers between amorphous silica and largely crystalline hafnia", "design": {"dopant": "Sr", "codopant": "In", "share": 25}, "added_cations_1e14_per_cm2": {"In": 1.81, "Sr": 5.44}, "method": "Learned potentials made this structure. NEP89 quenched the two films, and PET-MAD relaxed them, and then, with every mass set to 25 u, melted the middle of the stack at 5000 K, held it at 3200 K for 4.5 ps, cooled it to 1400 K in 9 ps and then to 100 K, and relaxed it. r²SCAN at 500 eV (PAW, Γ point, dipole correction) then relaxed it for up to 12 steps, towards 0.12 eV/Å. Atoms tagged 0 stayed where the potentials put them, and those tagged 2 moved as one body. The undoped stacks' and crystalline oxides' values were calculated beforehand in the DFT code, with the same PAW files. A threshold shift is the vacuum step of a blank, which is the same stack with a layer of HfO₂, less this stack's.", "check_against_measurements": "This method missed its check: for six elements, differences between mean shifts were 0.32 V off, where 0.25 was allowed and predicting no change gives 0.44. That supports a large change's direction, and not its size. The other quantities are unchecked. No measured shift was compared for In. Measured with Sr alone, in other stacks: the most negative of five caps of unknown dose (Kirsch et al., Applied Physics Letters, 2008), whose shifts were 0.25 to 0.6 V in size (Sivasubramani et al., VLSI Symposium 2007).", "limits": "There is no silicon channel, gate metal or fixed charge, and the layer was put at the interface by hand. The potentials have no explicit long-range electrostatics. PET-MAD's energies favour large dipoles more than r²SCAN's do, so it probably exaggerates differences between layers. The slab's free faces can set its gap. The melt's height is fixed by an assumed volume for each oxide, which the added thickness mostly repeats.", "note": "This is one small glass. Its step scatters from glass to glass by 0.6 to 1.2 V, depending on the layer, so only the mean of many is a prediction. A state's shares are as the DFT code divides it among the atoms, and another division would give other shares.", "zero_of_the_shifts": "The blank only adds HfO₂ to HfO₂, which should shift nothing, yet its vacuum step lies 0.26 ± 0.05 V from that of the stack with no layer, for an unknown cause. So the zero of these shifts is unsure by about that much, and those from the blank were mostly more negative than the measured ones.", "threshold_shift_of_all_cells_V": {"mean": -1.067, "standard_error": 0.08, "cells": 127, "mean_from_the_stack_with_no_layer": -0.805}, "r2SCAN": {"vacuum_step_hafnia_less_silica_eV": -2.202, "slab_gap_eV": 2.218, "highest_filled_state_shares": {"Si": 0.04, "O": 0.94, "Hf": 0.0, "Sr": 0.02, "In": 0.0}, "lowest_empty_state_shares": {"Si": 0.02, "O": 0.49, "Hf": 0.05, "Sr": 0.06, "In": 0.38}, "threshold_shift_V": 0.806, "largest_force_left_eV_per_angstrom": 0.666, "dopants": {"In": {"effective_coordination_number": 4.71, "oxygen_bond_angstrom": 2.166, "share_of_its_oxygens_on_Si": 0.4, "share_of_its_oxygens_on_Hf": 0.6}, "Sr": {"effective_coordination_number": 5.41, "oxygen_bond_angstrom": 2.511, "share_of_its_oxygens_on_Si": 0.48, "share_of_its_oxygens_on_Hf": 0.52}}, "Si_O_Si_bridges": 44, "oxygens_on_one_Si": 8, "O_O_bonds": 0}, "structure_from_the_learned_potentials": {"cell_angstrom": [10.5, 10.5, 29.0], "elements": "Si O O Si O O O O O O O O O O Si O O O O Si O Si O Si O O O Si O O Si O Si Si O O O O O Si O O Si Si Si Si Si O O O O O O Si Si O O O Si Si Si Si O O O O O O Si Si O O O O Hf O O Hf Hf O O Hf O O O O O Hf Hf O O Hf Hf O O Hf O O O O O Hf O O O Hf Hf Hf O O Hf O O O Hf O O O O O O O O Hf O Hf Hf Hf Hf O O O O O O O O Hf Hf Hf Hf O O O O O Sr O Sr O O O In Sr Sr Sr O O O Sr In", "tags": "10011111001101001000000010101101100110010001010000011001001111001111100122122122222111111222112121112121222112121222112211221121211122121222111111111111111111111", "positions_angstrom": [[5.765, 5.866, 9.847], [6.033, 1.217, 6.341], [3.886, 8.082, 8.657], [2.131, 4.169, 13.215], [1.345, 0.973, 11.931], [10.492, 6.814, 11.717], [9.981, 0.592, 9.929], [6.634, 4.593, 10.398], [4.447, 2.524, 8.068], [1.002, 2.716, 5.304], [2.979, 2.931, 12.609], [7.526, 2.421, 11.439], [8.086, 0.843, 8.027], [1.525, 7.97, 9.846], [3.244, 1.565, 8.597], [6.092, 9.52, 7.873], [0.954, 4.419, 12.127], [9.304, 9.105, 8.076], [6.905, 5.936, 6.07], [1.547, 9.244, 5.908], [5.449, 5.414, 8.32], [9.769, 4.477, 8.537], [0.288, 3.91, 7.437], [2.596, 6.413, 6.031], [5.359, 9.322, 10.376], [10.462, 9.365, 5.629], [7.923, 9.585, 10.248], [6.982, 0.121, 7.043], [2.996, 5.413, 13.671], [4.482, 6.051, 10.72], [2.14, 1.703, 5.919], [8.946, 4.652, 11.656], [6.781, 8.531, 10.813], [4.805, 9.402, 8.844], [7.857, 9.764, 5.975], [8.823, 3.42, 9.342], [2.089, 8.14, 12.559], [8.753, 5.523, 7.847], [1.642, 5.239, 5.433], [2.854, 1.601, 11.715], [5.622, 3.816, 6.168], [9.032, 7.354, 6.012], [8.516, 5.862, 6.283], [7.927, 1.759, 12.845], [4.952, 2.414, 6.517], [10.395, 0.363, 11.489], [9.152, 8.893, 6.441], [4.192, 6.049, 6.012], [2.104, 0.169, 5.367], [2.278, 7.878, 5.326], [9.487, 4.816, 5.422], [2.925, 1.9, 10.131], [10.49, 9.268, 11.717], [5.515, 5.344, 6.684], [2.284, 7.912, 8.408], [6.779, 7.178, 9.878], [2.138, 6.531, 7.586], [2.01, 1.713, 7.555], [8.812, 10.289, 9.092], [1.031, 8.036, 11.384], [10.399, 5.274, 11.28], [7.949, 3.782, 10.673], [3.814, 0.082, 8.435], [1.738, 9.137, 7.512], [0.168, 5.179, 9.693], [9.271, 0.852, 12.568], [6.817, 8.203, 12.379], [4.089, 0.686, 12.247], [5.002, 0.495, 13.62], [0.465, 4.179, 5.847], [3.65, 2.209, 5.57], [4.883, 9.388, 14.013], [7.323, 10.111, 23.629], [2.075, 3.1, 23.647], [7.495, 8.149, 19.509], [2.075, 10.104, 23.635], [4.518, 6.597, 23.696], [2.438, 8.46, 19.533], [5.948, 3.1, 22.155], [9.762, 3.104, 23.693], [7.322, 3.107, 23.623], [0.702, 10.105, 22.163], [9.764, 6.607, 23.687], [0.998, 4.896, 18.026], [8.726, 6.575, 19.985], [6.154, 6.583, 20.012], [3.494, 3.148, 19.859], [4.905, 3.205, 18.445], [7.56, 4.914, 19.528], [2.075, 6.607, 23.645], [4.519, 3.095, 23.69], [0.704, 3.106, 22.172], [2.366, 4.867, 19.553], [9.015, 5.037, 18.058], [10.088, 4.854, 21.877], [5.019, 10.397, 18.325], [2.111, 8.352, 21.683], [3.535, 10.248, 19.84], [6.49, 10.071, 19.813], [0.996, 10.09, 19.887], [7.359, 8.354, 21.678], [10.184, 6.66, 18.543], [10.086, 8.356, 21.871], [1.004, 1.416, 17.892], [2.114, 4.857, 21.69], [8.617, 8.355, 23.26], [3.367, 1.347, 23.268], [7.604, 1.486, 19.596], [0.968, 6.566, 20.067], [7.361, 4.862, 21.674], [2.252, 1.356, 19.54], [4.518, 10.097, 23.693], [8.722, 3.153, 19.671], [9.764, 10.105, 23.686], [8.614, 1.355, 23.257], [7.358, 1.355, 21.671], [6.676, 7.663, 17.768], [1.146, 8.125, 17.942], [10.087, 1.358, 21.873], [4.831, 1.348, 21.872], [3.985, 8.594, 18.089], [6.204, 3.165, 20.059], [4.836, 4.851, 21.88], [3.367, 8.347, 23.269], [6.32, 1.656, 18.046], [4.952, 6.588, 18.001], [8.614, 4.854, 23.26], [10.455, 9.974, 17.644], [5.949, 10.101, 22.161], [0.969, 3.094, 19.99], [5.71, 9.933, 16.546], [9.216, 8.526, 18.505], [2.111, 1.36, 21.683], [4.835, 8.348, 21.878], [9.627, 2.857, 16.416], [7.324, 6.606, 23.639], [8.98, 0.77, 18.408], [0.705, 6.605, 22.168], [5.954, 6.601, 22.166], [3.37, 4.848, 23.273], [10.19, 3.242, 18.25], [6.173, 4.812, 18.02], [4.461, 7.027, 16.034], [3.46, 6.605, 19.516], [9.43, 9.803, 15.974], [10.229, 6.132, 15.196], [7.76, 1.245, 16.022], [8.299, 2.804, 14.033], [4.292, 7.266, 12.599], [6.674, 0.826, 13.418], [1.876, 9.724, 15.812], [1.336, 3.632, 14.58], [3.814, 9.06, 15.823], [2.224, 5.709, 15.906], [0.271, 8.465, 14.308], [2.29, 1.631, 15.69], [4.453, 1.367, 14.829], [3.746, 1.488, 17.92], [3.66, 4.721, 17.783], [6.869, 8.298, 15.113], [9.745, 4.173, 14.811]]}, "structure_after_r2SCAN": {"cell_angstrom": [10.5, 10.5, 29.0], "elements": "Si O O Si O O O O O O O O O O Si O O O O Si O Si O Si O O O Si O O Si O Si Si O O O O O Si O O Si Si Si Si Si O O O O O O Si Si O O O Si Si Si Si O O O O O O Si Si O O O O Hf O O Hf Hf O O Hf O O O O O Hf Hf O O Hf Hf O O Hf O O O O O Hf O O O Hf Hf Hf O O Hf O O O Hf O O O O O O O O Hf O Hf Hf Hf Hf O O O O O O O O Hf Hf Hf Hf O O O O O Sr O Sr O O O In Sr Sr Sr O O O Sr In", "tags": "10011111001101001000000010101101100110010001010000011001001111001111100122122122222111111222112121112121222112121222112211221121211122121222111111111111111111111", "positions_angstrom": [[5.86, 5.876, 9.803], [6.033, 1.217, 6.341], [3.886, 8.082, 8.657], [2.153, 4.182, 12.978], [1.285, 0.92, 11.964], [10.585, 6.762, 11.822], [9.979, 0.577, 9.946], [6.919, 4.767, 10.358], [4.447, 2.524, 8.068], [1.002, 2.716, 5.304], [2.907, 2.76, 12.723], [7.486, 2.49, 11.414], [8.086, 0.843, 8.027], [1.498, 7.968, 9.838], [3.244, 1.565, 8.597], [6.092, 9.52, 7.873], [1.322, 4.44, 11.625], [9.304, 9.105, 8.076], [6.905, 5.936, 6.07], [1.547, 9.244, 5.908], [5.449, 5.414, 8.32], [9.769, 4.477, 8.537], [0.288, 3.91, 7.437], [2.596, 6.413, 6.031], [5.364, 9.317, 10.378], [10.462, 9.365, 5.629], [7.924, 9.62, 10.241], [6.982, 0.121, 7.043], [3.094, 5.342, 13.468], [4.591, 5.914, 10.71], [2.14, 1.703, 5.919], [9.18, 4.52, 11.724], [6.801, 8.53, 10.738], [4.805, 9.402, 8.844], [7.857, 9.764, 5.975], [8.949, 3.365, 9.382], [2.121, 8.189, 12.513], [8.753, 5.523, 7.847], [1.642, 5.239, 5.433], [2.792, 1.537, 11.666], [5.622, 3.816, 6.168], [9.032, 7.354, 6.012], [8.516, 5.862, 6.283], [7.834, 1.822, 12.821], [4.952, 2.414, 6.517], [10.315, 0.333, 11.514], [9.152, 8.893, 6.441], [4.192, 6.049, 6.012], [2.104, 0.169, 5.367], [2.278, 7.878, 5.326], [9.487, 4.816, 5.422], [2.825, 1.926, 10.106], [10.426, 9.229, 11.738], [5.515, 5.344, 6.684], [2.284, 7.912, 8.408], [6.768, 7.25, 9.731], [2.138, 6.531, 7.586], [2.01, 1.713, 7.555], [8.817, 10.296, 9.077], [1.032, 8.051, 11.373], [10.528, 5.273, 11.196], [8.094, 3.801, 10.697], [3.814, 0.082, 8.435], [1.738, 9.137, 7.512], [0.076, 5.373, 9.61], [9.19, 0.889, 12.574], [6.923, 8.096, 12.272], [4.069, 0.628, 12.054], [4.93, 0.357, 13.435], [0.465, 4.179, 5.847], [3.65, 2.209, 5.57], [4.93, 9.238, 13.698], [7.504, 9.782, 23.18], [2.256, 2.771, 23.197], [7.746, 7.804, 19.059], [2.256, 9.775, 23.185], [4.7, 6.268, 23.246], [2.573, 8.083, 19.099], [6.128, 2.771, 21.706], [9.944, 2.774, 23.243], [7.504, 2.778, 23.173], [0.883, 9.776, 21.714], [9.945, 6.278, 23.237], [1.132, 4.465, 17.611], [8.92, 6.157, 19.342], [6.356, 6.272, 19.567], [3.665, 2.874, 19.424], [5.042, 2.904, 17.984], [7.712, 4.552, 19.044], [2.256, 6.278, 23.196], [4.7, 2.766, 23.241], [0.886, 2.777, 21.722], [2.5, 4.581, 19.11], [9.099, 4.468, 17.488], [10.269, 4.525, 21.428], [5.219, 10.085, 17.992], [2.292, 8.023, 21.234], [3.724, 9.896, 19.497], [6.741, 9.753, 19.394], [1.17, 9.731, 19.417], [7.54, 8.025, 21.229], [10.316, 6.242, 17.816], [10.267, 8.027, 21.422], [1.265, 1.093, 17.522], [2.295, 4.528, 21.241], [8.798, 8.026, 22.811], [3.548, 1.018, 22.819], [7.777, 1.196, 19.185], [1.136, 6.244, 19.554], [7.542, 4.533, 21.224], [2.515, 1.034, 19.13], [4.699, 9.768, 23.244], [8.891, 2.849, 19.383], [9.945, 9.776, 23.236], [8.795, 1.026, 22.808], [7.539, 1.026, 21.222], [6.859, 7.391, 17.338], [1.364, 7.719, 17.44], [10.268, 1.029, 21.424], [5.012, 1.019, 21.422], [4.119, 8.333, 17.684], [6.351, 2.849, 19.608], [5.018, 4.522, 21.431], [3.548, 8.018, 22.819], [6.532, 1.373, 17.632], [5.129, 6.317, 17.561], [8.796, 4.525, 22.811], [10.75, 9.653, 17.267], [6.13, 9.772, 21.711], [1.151, 2.74, 19.591], [5.856, 9.702, 16.184], [9.447, 8.219, 18.076], [2.292, 1.03, 21.234], [5.016, 8.019, 21.428], [10.056, 2.354, 15.997], [7.505, 6.277, 23.19], [9.283, 0.639, 18.043], [0.886, 6.276, 21.719], [6.134, 6.272, 21.716], [3.551, 4.519, 22.824], [10.354, 2.721, 17.947], [6.312, 4.524, 17.555], [4.603, 6.9, 15.639], [3.663, 6.292, 19.079], [9.558, 9.569, 15.68], [10.199, 6.074, 15.694], [7.99, 0.88, 15.734], [8.158, 2.847, 14.047], [4.29, 7.201, 12.477], [6.555, 0.877, 13.326], [1.82, 9.549, 15.629], [1.133, 3.881, 14.236], [3.849, 9.061, 15.511], [2.399, 5.623, 15.686], [0.286, 8.188, 14.218], [1.845, 1.513, 15.086], [4.138, 0.95, 14.698], [3.969, 1.146, 17.594], [3.81, 4.453, 17.34], [6.868, 8.023, 14.782], [9.68, 4.107, 15.02]]}, "run_times": ["melt and quench of 2 cells with the learned potential PET-MAD, 64 runs (161 atoms): 3,834 to 8,552 s each on 4 vCPUs (AMD EPYC).", "r²SCAN relaxation, 128 runs (161 atoms): 103 to 1,333 s each on 16 vCPUs (AMD EPYC, Intel Xeon).", "HSE06 single point, 4 runs (161 atoms): 414 to 574 s each on 16 vCPUs (AMD EPYC)."]}